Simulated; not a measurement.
{"formula": "YMgInS4", "space_group": "Imma", "property": "point defect", "of": {"defect": "In on Y's site"}, "method": {"name": "r²SCAN supercell at one k-point, searched from several starting structures in PBEsol, corrected for its size, and set against HSE06's band edges", "program": "VASP 6.6.1, with our DFT code for the band edges and the permittivity, and pydefect 0.10.1 for the correction", "known_error": "This sort of defect wasn't checked systematically, but donors' levels deeper than 0.1 eV were 0.4 eV from measured ones on average, and anion vacancies' 0.6 eV, and localised holes were up to 0.8 eV too deep; formation energies were 0.5 eV off for Schottky and Frenkel pairs, nearly all in halides, and a like calculation of neutral oxygen vacancies was 0.8 eV off."}, "notes": ["Charges from +4 to −2 were calculated, in a supercell of 56 atoms whose images lie 11.0 Å apart. There, at one mean-value k-point, away from Γ, VASP relaxed 21 defect structures with PBEsol, and then, with r²SCAN, the best at each charge that the defect held. A relaxation stops, often at its first step in the second functional, once it is predicted to gain under 4 meV more in the first or 8 meV in the second, and that gain is counted. One that runs out of steps may have up to 50 meV left. The size correction (after Kumagai and Oba) uses a static permittivity of 12.4 to 12.7 by axis.", "The remaining notes are on the crystal's structure and ground state.", "The gap in r²SCAN is typically 20 to 30% too narrow, by our tests."], "caution": "Some of these results are doubtful; see the notes after them.", "values": {"host_band_gap_eV": 1.72, "stable_charges": [1, 0], "transition_levels": [{"charges": "+1/0", "above_valence_band_eV": 0.09, "below_conduction_band_eV": 1.63, "kind": "hole localised at the defect"}], "formation_energy_with_fermi_level_at_valence_band_top_eV": {"+3": -0.04, "+2": 0.76, "+1": -0.12, "0": -0.03}, "formation_energy_with_fermi_level_in_mid_gap_eV": -0.03, "growth_for_these_energies": {"favours_the_defect": "most", "chemical_potentials_from_elements_at_0_K_eV": {"In": -0.24, "Y": -4.28}, "in_equilibrium_with": ["the phases into which the crystal would decompose, in its place", "solid MgS from the Materials Project", "solid Y₂S₃ (structure by analogy)", "solid MgIn₂S₄ from the Materials Project"]}, "unpaired_electrons": {"+1": 1, "0": 0}}, "structure": {"cell": {"a": 7.718, "b": 7.772, "c": 10.917}, "sites": [["Y", "4a", 0, 0, 0], ["Mg", "4c", 0.25, 0.25, 0.25], ["In", "4e", 0, 0.25, 0.6317], ["S", "8h", 0, 0.0213, 0.2485], ["S", "8i", 0.2446, 0.25, 0.0089]], "relaxed_in": "r²SCAN", "starting_structure": "a calculated one from the Alexandria database"}, "ground_state": {"method": "r²SCAN", "program": "our DFT code", "energy_above_hull_meV_per_atom": 28, "magnetic_order": "none"}, "notes_on_the_results": {"notes": ["Aligned by the mean electrostatic potential, HSE06's valence-band top lies 0.41 eV below r²SCAN's, and its conduction-band bottom 0.10 eV above r²SCAN's, whose gap is 1.21 eV with the supercell's settings. Unless it is said below, a deep level stays put while those edges move, so its depth changes by that edge's shift.", "At the level (+1/0) the hole is localised on a single S (one with 2 In and 2 Mg neighbours). Its energy is taken from the orbital that it empties, in the distorted cell with that orbital filled, since r²SCAN would spread it out, and moves with the valence-band top from r²SCAN to HSE06.", "At a charge of 0, it has 6 S at 2.63 Å, where Y had 6 S at 2.71 Å. At a charge of +1 the defect has the localised hole. 53% of its orbital is on one S, with 21% on another S nearby. The first S's 2 bonds to In, of 2.51 to 2.62 Å, lengthen by between 0.04 and 0.11 Å, and its 2 bonds to Mg, of 2.62 Å, lengthen by between 0.10 and 0.42 Å. The S moves 0.27 Å relative to those neighbours.", "These energies put the crystal 28 meV per atom above its competing phases of other formulas, which is within the functional's error, so it is taken as level with them, which narrows the chemical potentials' range or fixes them.", "These further numbers aren't settled. The distortion that traps the hole costs 0.60 eV, so that its light would peak at 1.03 eV.", "With the Fermi level less than 0.12 eV above the valence-band top its energy is below zero, so it would form until it had pushed the Fermi level back. When neutral it costs about nothing, so it mixes freely with the host.", "The level (+1/0) lies so near the valence-band top that the charge +1 may not be stable. An electron that might trap itself beside it wasn't sought. Only the nearest neighbours are listed, so longer bonds may be left out."]}, "run_times": {"this_property": ["Our DFT code, r²SCAN single point (14 atoms, 3×3×3 k-mesh): 11 s on 4 vCPUs (Intel Xeon).", "Our DFT code, HSE06 single point (14 atoms, 48 k-points): 53 s on 16 vCPUs (Intel Xeon).", "Our DFT code, r²SCAN single point with band energies (14 atoms, 4×4×4 k-mesh, bands at 4 k-points): 18 s on 4 vCPUs (Intel Xeon).", "Our DFT code, r²SCAN DFPT Γ-point phonons, permittivity and Born charges with their ground state (14 atoms, 4×4×4 k-mesh, 5×5×5 k-mesh for the density and further k-points of its own for the field's response): 68 s on 16 vCPUs (AMD EPYC).", "pydefect, finite-size charge corrections, 26 runs: 2 to 3 s each on 4 vCPUs (Intel Xeon), summing to 56 s.", "Its runs, timed or not, include those on the perfect crystal, and any on an element, but not those behind its hull of competing phases."]}}